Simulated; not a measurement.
{"formula": "La5Zn2Sn", "space_group": "I4/mcm", "property": "surface energy and work function", "of": {"face": "(0 0 1)", "termination": "half a plane of Sn, with 2 La at 1.39 Å beneath it as cut"}, "method": {"name": "r²SCAN on a slab", "program": "dft", "known_error": "In our r²SCAN tests on four faces of Fe and Ni, work functions were 0.25 to 1.0 eV too low, and Fe's mean surface energy matched measurement; other magnets' are untested."}, "notes": ["Those differ slightly, which adds to the error of any difference between the runs, and can by itself fail a check.", "The slab was started in the crystal's magnetic order, and no other was tried at the face.", "The surface stress is rough: in our test on one face of a metal, it went from 0.8 to 1.9 N/m with the mesh and the thickness.", "The cut leaves half of one plane on each side, and a face that ends in a whole plane can have very different values.", "The cut breaks 16.1 La–La (3.59 to 3.89 Å) and 13.4 La–Sn (3.33 to 3.54 Å) bonds per nm², for the two new faces together.", "The slab is bare and stoichiometric. A learned potential (PET-OMat) chose its cut and starting positions, from which r²SCAN relaxed it. A reconstruction may have been missed, and no other thickness was tried.", "The values leave out spin–orbit coupling.", "The remaining notes are on the crystal's structure and ground state.", "r²SCAN can give a metal moments that are too large, or that the real one lacks, and can choose the wrong order."], "caution": "The crystal's structure or ground state is in some doubt; see the notes after the results.", "structure": {"cell": {"a": 8.634, "c": 13.303}, "sites": [["La", "4c", 0, 0, 0], ["La", "16l", 0.1572, 0.6572, 0.3548], ["Zn", "8h", 0.1377, 0.6377, 0], ["Sn", "4a", 0, 0, 0.25]], "relaxed_in": "r²SCAN", "starting_structure": "a measured one from the Crystallography Open Database", "slab": {"atoms": 64, "thickness_A": 13.3, "surface_cell": {"a": 8.63, "b": 17.27, "gamma": 90.0}}}, "values": {"surface_energy_J_per_m2": 0.85, "work_function_eV": 3.39, "tensile_surface_stress_averaged_over_directions_N_per_m": 1.1, "outer_atoms_move_out_from_slab_middle_A": {"Sn": -0.13}}, "ground_state": {"method": "r²SCAN", "program": "dft", "energy_above_hull_meV_per_atom": 11, "magnetic_order": "ferromagnetic"}, "notes_on_the_results": {"notes": ["Another cut of this face gives 0.89 J/m², as the mean of its two sides.", "The remaining notes are on the crystal's structure and ground state.", "Its cell's c ends 7% shorter than in the measured structure from which it began, which is beyond the usual error."]}, "run_times": {"this_property": ["The learned potential PET-OMat, first guess at the structure, which DFT may not use (16 atoms): 8 s on 4 vCPUs (Intel Xeon).", "The learned potential PET-OMat, screening and relaxations of candidate slabs, 4 runs (at most 96 atoms): from 58 s (1 face) to 3.8 min (13 faces) on 16 vCPUs, summing to 8.7 min.", "r²SCAN relaxation in a fixed cell, 3 runs (spin-polarised, cell with vacuum): from 2.6 min (32 atoms, 25 k-points, 5 steps) to 9.1 min (48 atoms, 15 k-points, 4 steps) on 16 vCPUs, summing to 19 min.", "r²SCAN relaxation in a fixed cell, 2 runs (64 atoms, 15 k-points, spin-polarised, cell with vacuum, 7 steps): 19 to 22 min each on 32 vCPUs (AMD EPYC).", "r²SCAN single point, 3 runs (spin-polarised): from 2.8 min (32 atoms, 49 k-points, cell with vacuum) to 11 min (48 atoms, 35 k-points, cell with vacuum) on 16 vCPUs (AMD EPYC), summing to 19 min.", "r²SCAN single point, 2 runs (spin-polarised): 7.4 min (32 atoms, 252 k-points) and 13 min (64 atoms, 28 k-points, cell with vacuum) on 32 vCPUs (AMD EPYC).", "r²SCAN single point, 2 runs (16 atoms, 560 k-points, spin-polarised): 47 to 56 min each on 16 vCPUs (AMD EPYC).", "r²SCAN relaxation in a fixed cell, 2 runs (64 atoms, spin-polarised, cell with vacuum): 20 min (15 k-points, 6 steps) and 27 min (12 k-points, 7 steps) on 16 vCPUs (AMD EPYC).", "r²SCAN single point, 4 runs (spin-polarised): from 8.8 min (32 atoms, 216 k-points) to 23 min (64 atoms, 24 k-points, cell with vacuum) on 16 vCPUs (AMD EPYC), summing to 60 min.", "Together these used 101 vCPU-hours.", "These runs were for 5 cuts of its faces together."]}}